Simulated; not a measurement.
{"material": "amorphous SiO₂/largely crystalline HfO₂ with an oxide layer of 50% Ge and 50% Lu, at 10.9×10¹⁴ cations/cm²", "family": "thinner and thicker dipole layers between amorphous silica and largely crystalline hafnia", "design": {"dopant": "Ge", "codopant": "Lu", "share": 50, "cations": 12}, "added_cations_1e14_per_cm2": {"Ge": 5.44, "Lu": 5.44}, "method": "Learned potentials made this structure. NEP89 quenched the two films, and PET-MAD relaxed them, and then, with every mass set to 25 u, melted the middle of the stack at 5000 K, held it at 3200 K for 4.5 ps, cooled it to 1400 K in 9 ps and then to 100 K, and relaxed it. r²SCAN at 500 eV (PAW, Γ point, dipole correction) then relaxed it for up to 12 steps, towards 0.12 eV/Å. Atoms tagged 0 stayed where the potentials put them, and those tagged 2 moved as one body. The undoped stacks' and crystalline oxides' values were calculated beforehand in the DFT code, with the same PAW files. A threshold shift is the vacuum step of a blank, which is the same stack with a layer of HfO₂, less this stack's. The blank's layer has as many cations as this one. What HSE06 adds to the blank is taken from a blank with eight. No cell was tested for whether bonds still join the silica to the hafnia.", "check_against_measurements": "At this dose the method failed its check. With La, Al and Y, mean shifts from the blank were 0.37 V off, where predicting no shift gives 0.29, though the three came out in the measured order. From the stack with no layer, which wasn't the check's zero, they were 0.20 V off. The measured values were interpolated or scaled from other doses, and the other elements and quantities are unchecked at this one. No measured shift was compared for Ge. No measured shift was compared for Lu.", "limits": "There is no silicon channel, gate metal or fixed charge, and the layer was put at the interface by hand. The potentials have no explicit long-range electrostatics. PET-MAD's energies favour large dipoles more than r²SCAN's do, so it probably exaggerates differences between layers. The slab's free faces can set its gap. The melt's height is fixed by an assumed volume for each oxide, which the added thickness mostly repeats.", "note": "This is one small glass. Its step scatters from glass to glass by 0.6 to 1.2 V, depending on the layer, so only the mean of many is a prediction. A state's shares are as the DFT code divides it among the atoms, and another division would give other shares.", "zero_of_the_shifts": "The blank only adds HfO₂ to HfO₂, which should shift nothing, yet its vacuum step lies 0.41 ± 0.05 V from that of the stack with no layer, for an unknown cause. So the zero of these shifts is unsure by about that much, and those from the blank were mostly more negative than the measured ones. This layer's mean shift is negative from the blank and positive from the stack with no layer, so the calculation doesn't show which way it moves a threshold.", "threshold_shift_of_all_cells_V": {"mean": -0.181, "standard_error": 0.082, "cells": 127, "mean_from_the_stack_with_no_layer": 0.219}, "r2SCAN": {"vacuum_step_hafnia_less_silica_eV": -1.122, "slab_gap_eV": 4.277, "highest_filled_state_shares": {"O": 0.92, "Si": 0.03, "Hf": 0.0, "Ge": 0.0, "Lu": 0.05}, "lowest_empty_state_shares": {"O": 0.59, "Si": 0.06, "Hf": 0.15, "Ge": 0.14, "Lu": 0.06}, "threshold_shift_V": 0.074, "largest_force_left_eV_per_angstrom": 0.11, "dopants": {"Ge": {"effective_coordination_number": 4.37, "oxygen_bond_angstrom": 1.788, "share_of_its_oxygens_on_Si": 0.33, "share_of_its_oxygens_on_Hf": 0.54}, "Lu": {"effective_coordination_number": 5.53, "oxygen_bond_angstrom": 2.227, "share_of_its_oxygens_on_Si": 0.5, "share_of_its_oxygens_on_Hf": 0.63}}, "Si_O_Si_bridges": 37, "oxygens_on_one_Si": 22, "O_O_bonds": 0}, "structure_from_the_learned_potentials": {"cell_angstrom": [10.5, 10.5, 30.0], "elements": "O O Si O O Si O O O O Si Si O Si O O Si Si Si O Si O O O Si Si O O O O Si Si O O O O Si O O O O O Si O Si Si O Si O O O O Si O O O O O O O O Si O Si Si Si O O Si O O O O O Hf O O O O O O Hf Hf Hf Hf O Hf Hf O O O O O O O Hf O Hf O O O O O O Hf O Hf Hf O O Hf O Hf O O O O O Hf Hf Hf O O Hf O O O Hf O O O Hf Hf O O Hf O O O O Hf Hf O O O Ge Lu O O O Ge O O O Ge Ge Lu Ge O Ge Lu Lu O O O O O O O O Lu O Lu O O O O", "tags": "100111001101111001110010100101000110100000010100001100010110011111110101211221212111122111112222212112211222112221221111111122221112212212112222111111111111111111111111111111111", "positions_angstrom": [[9.215, 8.386, 11.433], [4.109, 6.675, 7.324], [1.584, 4.051, 7.848], [5.884, 8.157, 13.92], [7.012, 4.95, 11.068], [9.88, 7.073, 10.781], [2.352, 7.379, 5.571], [8.678, 5.124, 7.465], [3.394, 1.89, 9.922], [8.826, 3.746, 9.598], [1.629, 8.667, 6.292], [6.928, 9.229, 14.493], [10.487, 9.332, 16.241], [1.233, 8.944, 9.398], [7.19, 2.681, 19.928], [1.655, 8.47, 7.918], [7.398, 9.168, 8.381], [0.198, 9.901, 14.683], [3.255, 10.264, 14.688], [0.85, 7.545, 10.245], [3.836, 0.393, 6.149], [2.869, 3.189, 7.38], [4.433, 3.524, 14.324], [0.127, 3.354, 7.683], [6.964, 3.8, 16.934], [7.943, 5.652, 6.101], [7.91, 9.407, 5.281], [10.391, 9.855, 9.584], [6.96, 10.434, 7.46], [9.718, 0.719, 14.456], [5.672, 6.67, 7.744], [6.789, 10.482, 5.84], [5.194, 10.15, 5.599], [2.449, 9.908, 9.806], [6.978, 4.577, 15.486], [5.534, 3.272, 6.506], [9.164, 9.817, 10.646], [0.074, 8.82, 5.804], [6.182, 8.06, 8.44], [6.534, 6.389, 6.413], [7.602, 4.289, 5.228], [2.514, 9.981, 5.897], [3.943, 3.288, 6.15], [4.873, 10.171, 10.301], [9.007, 8.393, 6.006], [2.809, 6.935, 13.914], [3.984, 0.674, 7.755], [2.973, 6.073, 6.318], [8.116, 2.613, 7.131], [3.692, 1.853, 5.396], [8.852, 6.513, 9.609], [1.933, 4.098, 9.491], [9.042, 3.619, 7.979], [3.614, 4.779, 5.496], [7.008, 1.477, 5.195], [4.423, 4.277, 10.573], [8.846, 6.849, 5.454], [10.142, 5.807, 16.918], [9.556, 5.589, 11.632], [8.65, 8.45, 7.605], [5.913, 5.393, 8.712], [3.753, 0.383, 9.408], [7.59, 2.333, 13.52], [8.479, 5.124, 10.384], [3.065, 3.367, 10.451], [5.536, 5.446, 10.356], [9.229, 0.638, 11.594], [0.395, 2.917, 16.875], [7.038, 2.917, 5.965], [7.778, 9.756, 9.821], [1.665, 5.462, 7.07], [2.554, 3.114, 12.014], [0.503, 5.966, 24.798], [3.399, 2.325, 17.866], [2.863, 4.19, 20.696], [8.143, 7.707, 22.79], [5.423, 0.712, 22.985], [8.976, 9.49, 21.036], [8.188, 2.455, 24.744], [4.193, 9.142, 21.138], [0.498, 2.466, 24.804], [6.119, 6.542, 15.322], [2.683, 7.667, 20.564], [0.067, 6.108, 18.896], [5.426, 6.073, 19.044], [0.496, 9.469, 24.805], [6.896, 4.207, 24.371], [8.098, 7.599, 20.674], [6.165, 7.524, 17.116], [5.352, 9.915, 18.003], [3.868, 0.439, 19.496], [6.323, 8.097, 19.791], [8.144, 4.204, 22.786], [8.188, 9.452, 24.75], [5.423, 4.212, 22.981], [1.646, 7.717, 24.376], [0.173, 0.714, 22.988], [2.34, 0.773, 20.76], [2.893, 7.723, 22.789], [4.085, 2.457, 21.194], [6.346, 0.386, 20.32], [8.143, 0.704, 22.792], [5.423, 7.715, 22.983], [9.294, 2.486, 21.272], [3.678, 3.769, 16.537], [0.171, 7.716, 22.989], [4.308, 2.462, 23.27], [6.894, 7.707, 24.374], [10.146, 4.791, 14.611], [1.558, 9.414, 20.674], [1.644, 0.717, 24.379], [8.193, 5.951, 24.744], [9.559, 2.461, 23.273], [4.364, 4.321, 19.335], [5.747, 2.46, 24.798], [2.939, 9.468, 24.749], [1.618, 5.831, 20.214], [1.627, 2.583, 20.438], [8.225, 4.22, 20.64], [10.352, 9.43, 18.21], [3.311, 0.322, 17.49], [1.521, 0.08, 18.182], [3.834, 7.481, 18.896], [8.286, 0.885, 20.567], [2.894, 4.215, 22.785], [2.944, 5.967, 24.74], [2.941, 2.47, 24.747], [9.561, 5.961, 23.272], [9.295, 7.633, 19.037], [1.206, 7.754, 18.313], [4.025, 6.062, 21.161], [9.557, 9.464, 23.276], [6.892, 0.707, 24.376], [9.637, 1.144, 18.937], [5.75, 5.96, 24.795], [4.311, 5.964, 23.267], [9.424, 5.99, 21.057], [0.173, 4.212, 22.987], [9.656, 4.136, 19.114], [10.238, 8.68, 13.788], [1.648, 4.214, 24.374], [4.306, 9.464, 23.274], [5.746, 9.46, 24.802], [2.894, 0.721, 22.792], [5.658, 2.796, 16.78], [6.845, 9.208, 17.152], [4.786, 8.762, 11.923], [7.842, 6.386, 14.11], [8.216, 2.777, 17.044], [8.212, 9.757, 18.035], [5.301, 9.581, 19.818], [6.375, 10.289, 15.659], [7.886, 8.427, 15.555], [2.072, 5.021, 17.173], [2.93, 3.987, 13.471], [9.651, 2.676, 18.061], [5.551, 1.658, 14.623], [8.554, 0.907, 13.183], [6.915, 4.826, 18.17], [0.661, 4.499, 16.068], [8.35, 4.47, 13.68], [2.93, 7.105, 16.875], [1.686, 10.448, 14.349], [4.671, 5.492, 17.007], [3.064, 8.254, 13.053], [7.33, 10.134, 13.224], [2.664, 5.622, 12.942], [5.152, 6.856, 10.983], [2.084, 3.749, 15.04], [4.415, 0.027, 13.57], [9.747, 7.106, 15.055], [6.905, 5.8, 20.531], [5.184, 2.281, 19.374], [1.612, 6.951, 15.038], [3.334, 9.236, 16.005], [4.115, 6.569, 14.875], [3.635, 1.154, 15.61]]}, "structure_after_r2SCAN": {"cell_angstrom": [10.5, 10.5, 30.0], "elements": "O O Si O O Si O O O O Si Si O Si O O Si Si Si O Si O O O Si Si O O O O Si Si O O O O Si O O O O O Si O Si Si O Si O O O O Si O O O O O O O O Si O Si Si Si O O Si O O O O O Hf O O O O O O Hf Hf Hf Hf O Hf Hf O O O O O O O Hf O Hf O O O O O O Hf O Hf Hf O O Hf O Hf O O O O O Hf Hf Hf O O Hf O O O Hf O O O Hf Hf O O Hf O O O O Hf Hf O O O Ge Lu O O O Ge O O O Ge Ge Lu Ge O Ge Lu Lu O O O O O O O O Lu O Lu O O O O", "tags": "100111001101111001110010100101000110100000010100001100010110011111110101211221212111122111112222212112211222112221221111111122221112212212112222111111111111111111111111111111111", "positions_angstrom": [[9.256, 8.438, 11.355], [4.109, 6.675, 7.324], [1.584, 4.051, 7.848], [6.002, 8.393, 13.665], [7.03, 5.018, 11.043], [9.891, 7.12, 10.694], [2.352, 7.379, 5.571], [8.678, 5.124, 7.465], [3.345, 1.899, 9.892], [8.819, 3.776, 9.59], [1.629, 8.667, 6.292], [7.055, 9.5, 14.151], [10.659, 9.702, 16.035], [1.313, 8.937, 9.408], [7.278, 2.792, 19.257], [1.655, 8.47, 7.918], [7.398, 9.168, 8.381], [0.264, 10.218, 14.454], [3.281, 10.513, 14.273], [0.892, 7.534, 10.22], [3.836, 0.393, 6.149], [2.869, 3.189, 7.38], [4.582, 3.824, 14.01], [0.127, 3.354, 7.683], [7.08, 3.984, 16.623], [7.943, 5.652, 6.101], [7.91, 9.407, 5.281], [10.487, 9.869, 9.519], [6.96, 10.434, 7.46], [9.74, 1.003, 14.245], [5.672, 6.67, 7.744], [6.789, 10.482, 5.84], [5.194, 10.15, 5.599], [2.584, 9.835, 9.825], [7.024, 4.771, 15.194], [5.534, 3.272, 6.506], [9.249, 9.877, 10.566], [0.074, 8.82, 5.804], [6.182, 8.06, 8.44], [6.534, 6.389, 6.413], [7.602, 4.289, 5.228], [2.514, 9.981, 5.897], [3.943, 3.288, 6.15], [5.031, 10.316, 10.164], [9.007, 8.393, 6.006], [2.782, 7.127, 13.542], [3.984, 0.674, 7.755], [2.973, 6.073, 6.318], [8.116, 2.613, 7.131], [3.692, 1.853, 5.396], [8.842, 6.574, 9.531], [1.938, 4.144, 9.468], [9.042, 3.619, 7.979], [3.614, 4.779, 5.496], [7.008, 1.477, 5.195], [4.449, 4.259, 10.564], [8.846, 6.849, 5.454], [10.225, 6.046, 16.531], [9.571, 5.649, 11.534], [8.65, 8.45, 7.605], [5.913, 5.393, 8.712], [3.79, 0.42, 9.38], [7.658, 2.562, 13.187], [8.472, 5.187, 10.306], [3.059, 3.387, 10.407], [5.533, 5.455, 10.341], [9.402, 0.771, 11.389], [0.557, 3.134, 16.435], [7.038, 2.917, 5.965], [7.839, 9.789, 9.786], [1.665, 5.462, 7.07], [2.523, 3.186, 11.948], [0.538, 6.153, 24.177], [3.409, 2.461, 17.446], [2.868, 4.32, 20.085], [8.178, 7.895, 22.169], [5.458, 0.899, 22.364], [9.102, 9.673, 20.421], [8.222, 2.643, 24.123], [4.17, 9.298, 20.57], [0.533, 2.654, 24.182], [6.099, 6.703, 14.995], [2.652, 7.881, 19.977], [0.139, 6.293, 18.499], [5.422, 6.287, 18.722], [0.531, 9.656, 24.184], [6.93, 4.394, 23.75], [8.153, 7.807, 20.082], [6.366, 7.829, 16.613], [5.418, 10.156, 17.516], [3.948, 0.624, 19.048], [6.361, 8.297, 19.3], [8.178, 4.392, 22.165], [8.222, 9.64, 24.129], [5.457, 4.399, 22.36], [1.68, 7.905, 23.755], [0.208, 0.901, 22.366], [2.264, 0.907, 20.102], [2.928, 7.91, 22.168], [4.171, 2.753, 20.598], [6.368, 0.539, 19.88], [8.178, 0.891, 22.17], [5.457, 7.902, 22.362], [9.278, 2.679, 20.663], [3.784, 4.067, 16.358], [0.206, 7.904, 22.368], [4.342, 2.65, 22.65], [6.929, 7.895, 23.753], [10.258, 4.998, 14.258], [1.435, 9.571, 20.192], [1.678, 0.904, 23.758], [8.227, 6.139, 24.124], [9.593, 2.648, 22.652], [4.312, 4.48, 18.604], [5.781, 2.647, 24.177], [2.974, 9.656, 24.128], [1.668, 6.016, 19.832], [1.628, 2.769, 19.904], [8.214, 4.397, 19.988], [10.434, 9.687, 18.007], [3.388, 0.502, 17.05], [1.679, 0.321, 17.984], [3.943, 7.782, 18.39], [8.304, 1.044, 19.959], [2.929, 4.402, 22.164], [2.979, 6.154, 24.119], [2.976, 2.657, 24.126], [9.595, 6.148, 22.651], [9.359, 7.85, 18.448], [1.362, 7.963, 18.062], [4.158, 6.22, 20.482], [9.591, 9.651, 22.655], [6.927, 0.894, 23.755], [9.83, 1.323, 18.454], [5.785, 6.148, 24.174], [4.346, 6.151, 22.646], [9.471, 6.18, 20.41], [0.207, 4.399, 22.366], [9.778, 4.311, 18.614], [10.342, 8.986, 13.562], [1.683, 4.402, 23.753], [4.341, 9.651, 22.653], [5.78, 9.647, 24.181], [2.928, 0.908, 22.171], [5.739, 3.02, 16.522], [6.993, 9.518, 16.73], [4.834, 8.888, 11.724], [7.914, 6.641, 13.913], [8.352, 2.979, 16.598], [8.221, 10.101, 17.804], [5.326, 9.76, 19.308], [6.448, 10.596, 15.255], [8.152, 8.938, 15.214], [2.127, 5.308, 16.933], [3.035, 4.228, 13.238], [9.811, 2.85, 17.583], [5.599, 1.892, 14.208], [8.643, 1.146, 12.912], [7.052, 5.003, 17.884], [0.773, 4.764, 15.709], [8.41, 4.685, 13.455], [2.984, 7.362, 16.467], [1.717, 10.788, 13.997], [4.822, 5.843, 16.604], [3.008, 8.465, 12.707], [7.412, 10.372, 12.85], [2.654, 5.799, 12.592], [5.142, 6.876, 10.923], [2.257, 4.073, 14.819], [4.449, 0.215, 13.16], [9.789, 7.379, 14.764], [6.941, 6.033, 20.125], [5.255, 2.402, 18.831], [1.608, 7.134, 14.687], [3.326, 9.457, 15.575], [4.104, 6.807, 14.481], [3.731, 1.364, 15.19]]}, "run_times": ["melt and quench of 2 cells with the learned potential PET-MAD, 64 runs (177 atoms): 4,263 to 6,006 s each on 4 vCPUs (AMD EPYC).", "r²SCAN relaxation, 127 runs (177 atoms): 154 to 1,325 s each on 16 vCPUs (AMD EPYC, Intel Xeon).", "HSE06 single point, 4 runs (177 atoms): 616 to 988 s each on 16 vCPUs (AMD EPYC, Intel Xeon).", "r²SCAN relaxation (177 atoms): 655 s on 16 vCPUs (Intel Xeon)."]}